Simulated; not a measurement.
{"formula": "Na2TiV2S6", "space_group": "C2/m", "property": "orbital make-up of the electronic states", "method": {"name": "r²SCAN, with Löwdin's projections of the states", "program": "our DFT code", "known_error": "In our tests on 61 crystals, our DFT code and VASP agreed within 0.05 eV on a centre and 1 point on a share nine times in ten, but another choice of orbitals often changes a share by 10 to 60% of itself, and typically moves a centre by 0.1 eV, or by 0.3 for an early metal's d and 0.7 for a metal's p."}, "notes": ["Our DFT code projects the states on free atoms' orbitals, made orthogonal by Löwdin's method, and our own script averages over energy, so counts and shares are approximate.", "A shell's centre is the mean energy of the middle 80% of its filled states, over all its element's atoms, and its marks are the means around their 10% and 90% points. Its count includes its share of the bonds, so a formally empty shell has one too.", "Energies are from the Fermi level, and states are counted down to −17 eV. A shell may have gaps between its marks, so its centre is a mean and needn't be a level. Weight in a distant band can pull a mark far out, and the centre too.", "Densities of states are of both spins, and are converged to about 5%, except beside narrow peaks and in dips. Those at the Fermi level are averaged over about 0.1 eV, so beside a steep edge they take in its tail.", "The rest of the states lies in shells that aren't named, such as most elements' outer s, or in no orbital, as between the atoms. Most metals' empty p shells aren't projected on, so their neighbours' counts and shares take in part of that weight.", "The remaining notes are on the crystal's structure and ground state.", "r²SCAN can give a metal moments that are too large, or that the real one lacks, and can choose the wrong order."], "caution": "The crystal's structure or ground state is in some doubt; see the notes after the results.", "values": {"filled_shells": {"Ti 3d": {"electrons_per_atom": 2.6, "centre_eV": null, "lower_mark_eV": null, "upper_mark_eV": -1.2}, "V 3d": {"electrons_per_atom": 3.7, "centre_eV": -2.08, "lower_mark_eV": -5.6, "upper_mark_eV": -0.2}, "S 3p": {"electrons_per_atom": 4.8, "centre_eV": -3.28, "lower_mark_eV": -4.9, "upper_mark_eV": -1.6}}, "states_at_the_fermi_level_per_eV_per_atom": 0.16, "mean_states_per_eV_per_atom_in_ranges_from_the_fermi_level": {"−1.5 to 0 eV": 0.35, "−0.3 to 0 eV": 0.38, "0 to 0.3 eV": 0.15, "0 to 1.5 eV": 0.49}, "shares_at_the_fermi_level_percent": {"V 3d": 67, "S 3p": 29, "Ti 3d": 2, "the rest": 2}, "states_at_the_fermi_level_per_eV_per_atom_of_its_element": {"Ti 3d": 0.033, "V 3d": 0.6, "S 3p": 0.085}}, "structure": {"cell": {"a": 6.063, "b": 10.361, "c": 7.011, "beta": 105.73}, "sites": [["Na", "4g", 0, 0.1728, 0], ["Ti", "2c", 0, 0, 0.5], ["V", "4h", 0, 0.3464, 0.5], ["S", "4i", 0.2675, 0, 0.2868], ["S", "8j", 0.227, 0.1685, 0.7002]], "relaxed_in": "r²SCAN", "starting_structure": "a calculated one from the Alexandria database"}, "ground_state": {"method": "r²SCAN", "program": "our DFT code", "energy_above_hull_meV_per_atom": 0, "magnetic_order": "ferromagnetic", "kind_of_order_is_decided_in_this_method": false}, "notes_on_the_results": {"notes": ["Part of Ti 3d lies far down, among the s bands, which pull its lower mark down to −8.1 eV, and can pull its centre too, which comes out at −3.45 eV, so neither is given as a value.", "Within 1.5 eV of the Fermi level the density of states, per eV and atom and averaged over about 0.1 eV, is highest (1.57) at +1.10 eV. It stays above half of that from +0.93 to +1.23 eV. Within 1.5 eV of the Fermi level it is lowest (0.031) at the upper end of that range.", "The remaining notes are on the crystal's structure and ground state.", "The magnetic order is undecided, since the lowest states are too close to rank with confidence.", "The ground state's bands, in r²SCAN, touch or overlap only slightly, and that functional can close a real gap."]}, "run_times": {"this_property": ["Our DFT code, r²SCAN single point with density of states (11 atoms, 294 k-points, 1,690-point k-mesh for the density of states, spin-polarised): 1.9 min on 16 vCPUs (Intel Xeon)."]}}